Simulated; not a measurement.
{"step": "H2* + I* → HI* + H*", "face": "TiSi(210)", "about": "Part of a network of reactions for the thermal atomic layer deposition of TiSi on itself. The slab was cut from the crystal at rev-vdW-DF2's lattice (a = 6.520, b = 3.632, c = 4.994 Å), and is 8.2 Å thick, with its lowest 56% of atoms held and Si outermost. In rev-vdW-DF2 it had the lowest surface energy of 38 endings of 9 low-index faces that aren't polar, each in its smallest cell, at chemical potentials midway between those of the film's equilibria with its two neighbouring solids. In rev-vdW-DF2's tests of this slab with Cl, CO and an adatom, a finer k-mesh than the energies' moved an energy of adsorption by up to 0.005 eV (0.3%), a wider cell (where the site was the same) by 0.006 eV (0.4%), and more held layers by 0.03 eV (1.6%), where the percentages are of those energies' mean size.", "method": "Plane-wave PAW DFT in our DFT code. rev-vdW-DF2 made the structures and vibrations, from starts that learned potentials proposed, and r²SCAN+rVV10, optB88-vdW and RPBE are single points on those structures. optB88-vdW is close kin to rev-vdW-DF2, so their agreement shows little, and RPBE has no dispersion, so it binds large fragments too weakly. A star marks what is adsorbed. Each fragment is alone in its cell on a clean face, where a film that grows is crowded and rough. Energies are electronic, with no zero-point energy unless they say so. The slab is Ti32Si32, with its lowest 36 atoms held, in a cell of 0.97 nm² by 25 Å, with a dipole correction. Its k-mesh is 2×2 shifted for structures and 3×3 shifted for energies, which are extrapolated from a Gaussian smearing of 0.2 eV. Each energy had a search for lower electronic states. rev-vdW-DF2's also tested for a magnet, and the other methods have spin only where it found one. Wavenumbers are with the slab held still, so by the reduced mass the stretch of a bond to one of its atoms is too low, by up to about half where that atom is much the lighter. Reactants and products are each at their lowest found, and apart, from runs that aren't among those timed here. For a metal complex that any cycle doses, a whole silane, H2, O2, O3 and N2O, that is only among the forms in which it lands from the gas. Atoms count as bonded within 1.22 times the sum of their covalent radii plus 0.1 Å, and hollows of different stacking aren't told apart.", "search": "The learned potential PET-MAD began 18 scans and 40 guesses with the bonds half made, and refined the lowest, which it also tried at 24 other places. Another learned potential climbed from 32 copies of the lowest tops. DFT tried 2 of the lowest paths, and a lower one may exist. Moves between sites and conformers are taken to be faster than the step. One calculator jumped between all these structures, which is the likely cause of any warning on its trajectory's energy.", "known_errors": ["Against 15 barriers of small molecules on Ru, Rh, Ir and NiAl, derived from measurements (three are those of functionals that match molecular beams, one of them RPBE), the mean absolute error was 0.41 eV (46% of the mean size) in rev-vdW-DF2, 0.50 (55%) in r²SCAN+rVV10, 0.35 (39%) in optB88-vdW and 0.16 (18%) in RPBE. On average rev-vdW-DF2 put the 7 from the gas 0.56 eV (77%) too low, the 5 splittings on the surface 0.29 eV (31%) too low and the 3 recombinations 0.28 eV (22%) too high. In rev-vdW-DF2, 29 differences between them of over 0.2 eV (0.87 on average) were 58% off, and 86% had the right sign. So rev-vdW-DF2 missed our pass mark (0.2 eV and 25%, with differences under 50% off and 85% right in sign). RPBE met it. Trends between faces are barely tested. No measured case had a halogen, a precursor or a large ligand, or was on Mo or a silicide.", "A random 162 steps were searched again on PET-MAD alone, about three times as hard and from another seed. In rev-vdW-DF2 its top was over 0.1 eV lower (about 14% of a typical barrier) in 24, and that much higher in 11. Only 10 of the lower ones were converged saddles that lead to the products, and those were at most 0.5 eV lower.", "As a test of the program alone, VASP made r²SCAN+rVV10 single points on the same structures for 1099 steps of smaller fragments without spin. Its barriers differed from our DFT code's by a mean 0.004 eV (0.6% of their mean size), and by at most 0.03."], "outcome": "The top is a saddle that was converged on DFT's forces, with a negative curvature along its mode. DFT relaxations from its two sides gave the structures before and after it. Those could stop at 0.05 eV/Å, so either may be a shelf and no true minimum.", "top_above_the_reactants_eV": {"rev-vdW-DF2": 1.42, "r²SCAN+rVV10": 1.46, "optB88-vdW": 1.45, "RPBE": 1.36, "range": "0.10 eV, 7% of their mean size (0.04 eV without RPBE)"}, "reaction_energy_eV": {"rev-vdW-DF2": 1.05, "r²SCAN+rVV10": 1.05, "optB88-vdW": 1.08, "RPBE": 0.95, "range": "0.13 eV, 13% of their mean size (0.03 eV without RPBE)", "signs": "agree"}, "rates": {"about": "By transition-state theory, at kT/h over the highest in free energy of the top and the two sides, with no tunnelling, diffusion or count of equivalent paths. Where two fragments meet, a constant is per site, and is to be multiplied by both coverages. The adsorbate's atoms vibrate harmonically on a rigid slab, with imaginary modes and those under 50 cm⁻¹ raised to that, which understates the entropy of what is loosely bound.", "°C": [200, 300, 400], "forward": {"rev-vdW-DF2_zero_point_change_to_the_top_eV": -0.15, "rev-vdW-DF2_prefactor_over_the_top_at_300_°C_per_s": "3.2e+12", "log10_rate_constant_per_s": {"rev-vdW-DF2": [-1.0, 1.3, 3.0], "r²SCAN+rVV10": [-1.5, 0.9, 2.7], "optB88-vdW": [-1.4, 1.1, 2.8], "RPBE": [-0.4, 1.9, 3.5], "range": [1.1, 1.0, 0.8], "range_without_RPBE": [0.5, 0.4, 0.3]}}, "backward": {"rev-vdW-DF2_zero_point_change_to_the_top_eV": -0.09, "rev-vdW-DF2_prefactor_over_the_top_at_300_°C_per_s": "4.2e+12", "log10_rate_constant_per_s": {"rev-vdW-DF2": [9.6, 10.2, 10.6], "r²SCAN+rVV10": [9.1, 9.8, 10.3], "optB88-vdW": [9.5, 10.1, 10.5], "RPBE": [9.2, 9.8, 10.3], "range": [0.5, 0.4, 0.3], "range_without_RPBE": [0.5, 0.4, 0.3]}}}, "in_rev-vdW-DF2": {"apart": {"H2*": "H to 1 Ti (×2)", "I*": "I to 2 Ti", "H*": "H to 1 Si and 2 Ti", "HI*": "I to 1 Ti"}, "along_the_path": {"before": {"eV_against_the_top_on_the_structures_mesh": -1.24, "parting_H1–H2_Å": 0.81, "forming_H2–I3_Å": 3.47, "bonded": "H to 1 Ti (×2); I to 1 Ti"}, "top": {"eV_against_the_top_on_the_structures_mesh": 0.0, "parting_H1–H2_Å": 1.43, "forming_H2–I3_Å": 1.73, "bonded": "H to 2 Ti; I to 1 Ti"}, "after": {"eV_against_the_top_on_the_structures_mesh": -0.3, "parting_H1–H2_Å": 4.82, "forming_H2–I3_Å": 1.67, "bonded": "H to 2 Ti; I to 1 Ti"}}, "at_the_top": {"bonds_to_the_slab_Å": {"H1–Ti(s)": [1.96, 1.97], "I3–Ti(s)": [3.09]}, "own_bonds_Å": {"H2–I3": 1.73}, "bader_charge_e": -0.53, "bader_charges_e": {"H1": -0.46, "H2": 0.04, "I3": -0.11}, "work_function_eV": {"clean": 4.59, "with_it": 4.46}, "d_band_centre_of_the_bonded_atoms_when_clean_eV": 1.03, "largest_move_of_a_slab_atom_Å": 0.18, "wavenumbers_cm-1": "187i 41 44 180 377 489 569 1102 1381", "structure_Å": "H1 0.00 0.00 0.64; H2 0.20 -0.94 1.70; I3 0.42 -2.41 2.59; Ti(s) 1.32 -0.28 -0.80; Ti(s) -1.41 0.94 -0.34; Ti(s) 0.77 -3.45 -0.30"}}, "run_times": ["a search for a fragment's poses with the learned potential PET-MAD (66 atoms): 239 s on 16 vCPUs (Intel Xeon).", "a search for a step's saddles with the learned potential PET-MAD (67 atoms): 1,039 s on 16 vCPUs (AMD EPYC).", "rev-vdW-DF2 search for a saddle and its ends in our DFT code, with the learned potential PET-MAD choosing the steps, 2 runs (67 atoms): 262 to 566 s each on 16 vCPUs (AMD EPYC).", "rev-vdW-DF2 relaxation of a slab in our DFT code (64 atoms): 52 s on 16 vCPUs (Intel Xeon).", "rev-vdW-DF2 single point on a slab in our DFT code, with a search for lower electronic states, 3 runs (64 to 67 atoms): 60 to 227 s each on 16 vCPUs (AMD EPYC, Intel Xeon).", "r²SCAN+rVV10 single point on a slab in our DFT code, with a search for lower electronic states, 2 runs (64 to 67 atoms): 236 to 346 s each on 16 vCPUs (Intel Xeon).", "optB88-vdW single point on a slab in our DFT code, with a search for lower electronic states, 2 runs (64 to 67 atoms): 46 to 72 s each on 16 vCPUs (Intel Xeon).", "RPBE single point on a slab in our DFT code, with a search for lower electronic states, 2 runs (64 to 67 atoms): 32 to 57 s each on 16 vCPUs (Intel Xeon).", "searches for saddles and their ends with a learned potential, and not DFT (67 atoms): 27 s on one shared H100.", "rev-vdW-DF2 force constants of an adsorbate by finite differences in our DFT code (67 atoms): 1,085 s on 16 vCPUs (Intel Xeon)."]}